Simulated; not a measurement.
{"formula": "MgTi4O8", "space_group": "F-43m", "property": "electric field gradients and quadrupole couplings", "method": {"name": "r²SCAN+U (U = 1.4 eV on Ti)", "program": "dft", "known_error": "In our tests on 74 crystals, none a known magnet or with a U, 83 quadrupole couplings lay typically 10% from the measured ones, but small ones can be far off, and in four salts with nearly degenerate d orbitals Fe's Mössbauer splittings were mostly 1.6 to 3 times too large."}, "notes": ["The gradients are for atoms at rest. Vzz is the tensor's principal value of largest size. A coupling is the size of eQVzz/h, for the isotope's tabulated quadrupole moment Q (Stone, IAEA, INDC(NDS)-0833, 2021). A site's number counts its element's sites in the structure's order.", "The remaining notes are on the crystal's structure and ground state.", "r²SCAN+U can choose the wrong magnetic order, or give one to a crystal that really has none.", "A U can give moments to a compound with one d electron that really has none, as it does the metal SrVO₃, and VO₂, whose ions really pair."], "caution": "Some of these results are doubtful; see the notes after them.", "values": {"sites": {"Mg": {"Vzz_1e21_V_per_m2": -0.075, "asymmetry": 0.82, "isotope": "25Mg", "quadrupole_coupling_size_MHz": 0.362, "highest_NQR_line_MHz": 0.099}, "Ti": {"Vzz_1e21_V_per_m2": 3.26, "asymmetry": 0.27, "isotope": "49Ti", "quadrupole_coupling_size_MHz": 19.5, "highest_NQR_line_MHz": 4.15}, "O1": {"Vzz_1e21_V_per_m2": 1.02, "asymmetry": 0.26, "isotope": "17O", "quadrupole_coupling_size_MHz": 0.63, "highest_NQR_line_MHz": 0.187}, "O2": {"Vzz_1e21_V_per_m2": -1.47, "asymmetry": 0.43, "isotope": "17O", "quadrupole_coupling_size_MHz": 0.909, "highest_NQR_line_MHz": 0.264}}}, "structure": {"cell": {"a": 8.482}, "sites": [["Mg", "4a", 0, 0, 0], ["Ti", "16e", 0.3782, 0.3782, 0.3782], ["O", "16e", 0.1364, 0.1364, 0.1364], ["O", "16e", 0.6094, 0.6094, 0.6094]], "relaxed_in": "r²SCAN+U (U = 1.4 eV on Ti)", "starting_structure": "a calculated one from the Materials Project"}, "ground_state": {"method": "r²SCAN+U", "program": "dft", "energy_above_hull_meV_per_atom": 80, "magnetic_order": "antiferromagnetic"}, "notes_on_the_results": {"notes": ["The gradients are those of the magnetic state, whose order, uneven filling of the orbitals or slight distortion can give a site a gradient or an asymmetry that the structure's symmetry forbids. Where it makes a site's atoms differ, the largest is given. Vzz runs from −1.59 to +3.26 at Ti, from +0.78 to +1.02 at O1 and from −1.47 to −1.09 at O2. An NQR line leaves out the hyperfine field of that order, which would split it.", "Where the asymmetry is near 1, Vzz's sign and axis say little.", "The remaining notes are on the crystal's structure and ground state.", "In its magnetic order, a distortion strains the crystal by up to 0.8% and shifts atoms by up to 0.09 Å, which is averaged out in the structure that is given."]}, "run_times": {"this_property": ["r²SCAN+U single point with electric field gradients (26 atoms, 120 k-points, spin-polarised): 1.7 min on 16 vCPUs (AMD EPYC)."]}}